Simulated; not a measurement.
{"formula": "LaFeGe3", "space_group": "Cmmm", "property": "plasma frequency and Fermi velocity", "method": {"name": "r²SCAN", "program": "The DFT code and BoltzTraP2 26.3.1", "known_error": "In our tests on 28 metals, its plasma frequencies missed the measured ones by 13% in the median and were mostly too high, most of all in the magnets Fe and FeSn, at 1.7 and 2.6 times the measured."}, "notes": ["BoltzTraP2 interpolated the bands from 639 irreducible k-points. The sums over the Fermi surface are at 300 K, without spin–orbit coupling. The plasma frequency is Drude's, unscreened. All electrons are taken to have one mean free path λ, which isn't calculated. Correlations that make electrons heavier are left out.", "These are the figures of the magnetic order that is given, and can change much with that order.", "The remaining notes are on the crystal's structure and ground state.", "r²SCAN puts the magnetic metals Cr, Fe and Co too low in energy beside many of their compounds, so one that has been made can seem unstable, most of all where that element is among its competing phases.", "r²SCAN can give a metal moments that are too large, or that the real one lacks, and can choose the wrong order."], "caution": "The crystal's structure or ground state is in some doubt; see the notes after the results.", "values": {"plasma_frequency_eV": 2.19, "rms_fermi_velocity_1e5_m_per_s": 3.21, "resistivity_times_mean_free_path_1e-16_ohm_m2": 36.6, "lowest_plasma_frequency_eV": 1.02, "highest_plasma_frequency_eV": 2.87, "resistivity_times_mean_free_path_along_best_axis_1e-16_ohm_m2": 22.4, "resistivity_times_mean_free_path_along_worst_axis_1e-16_ohm_m2": 117}, "structure": {"cell": {"a": 4.285, "b": 21.785, "c": 4.338}, "sites": [["La", "4i", 0, 0.1683, 0], ["Fe", "4j", 0, 0.3964, 0.5], ["Ge", "4i", 0, 0.4432, 0], ["Ge", "4j", 0, 0.0567, 0.5], ["Ge", "4j", 0, 0.2854, 0.5]], "relaxed_in": "r²SCAN", "starting_structure": "a calculated one from the Alexandria database"}, "ground_state": {"method": "r²SCAN", "program": "dft", "energy_above_hull_meV_per_atom": 58, "magnetic_order": "antiferromagnetic"}, "notes_on_the_results": {"notes": ["The plasma frequency is 2.87 eV along a, 2.27 along c and 1.02 along b, with a root mean square of 2.19. On their own k-mesh, these sums have 0.36 states per eV and atom at the Fermi level.", "The resistivity times λ is 22.4 × 10⁻¹⁶ Ω m² along a, 34.9 along c and 117 along b, with a harmonic mean of 36.6.", "The remaining notes are on the crystal's structure and ground state.", "Another structure of this formula, a measured one (COD 2204979) in space group I4mm, lies 26 meV per atom below the crystal."]}, "run_times": {"this_property": ["r²SCAN single point with band energies, 8 runs (20 atoms, 240 k-points, spin-polarised): from 81 s (bands at 319 k-points) to 7.4 min (bands at 320 k-points) on 16 vCPUs, summing to 27 min.", "BoltzTraP2, band interpolation and Boltzmann transport, 4 runs (20 atoms, 16 bands): from 3 s (48 irreducible k-points) to 5 s (639 irreducible k-points) on 4 vCPUs (AMD EPYC), summing to 17 s.", "Together these used 7.2 vCPU-hours."]}}